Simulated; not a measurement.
{"formula": "Sr4Zn3In", "space_group": "I4/mmm", "property": "electric field gradients and quadrupole couplings", "method": {"name": "r²SCAN", "program": "dft", "known_error": "In our tests on 74 crystals, 83 quadrupole couplings of various elements lay typically 10% from the measured ones, and within 25% four times in five, though small ones can be far off."}, "notes": ["Spin–orbit coupling is left out, which can move the gradients at and beside In. In our tests it moved some heavy elements' by next to nothing, and Bi's in Bi₂Se₃ by over half."], "caution": "Some of these results are doubtful; see the notes after them.", "values": {"sites": null}, "structure": {"cell": {"a": 5.579, "c": 15.684}, "sites": [["Sr", "8g", 0, 0.5, 0.1275], ["Zn", "2a", 0, 0, 0], ["Zn", "4e", 0, 0, 0.2514], ["In", "2b", 0, 0, 0.5]], "relaxed_in": "r²SCAN", "starting_structure": "a guess, made by putting other elements into a known structure and scaling its cell"}, "ground_state": {"method": "r²SCAN", "program": "dft", "energy_above_hull_meV_per_atom": 50, "magnetic_order": "none"}, "notes_on_the_results": {"notes": ["The gradients are for atoms at rest. Vzz is the tensor's principal value of largest size, in 10²¹ V/m², and η its asymmetry. C_Q is the size of eQVzz/h, for ¹¹⁵In, which has spin 9/2 and Q = +772 mb (Stone, IAEA, INDC(NDS)-0833, 2021). A site's number counts its element's sites in the structure's order. None is given as a value, since a gradient at In didn't settle.", "The gradient at In didn't settle, since its Vzz of about +0.14 changes by 0.11 on a coarser mesh of k-points.", "Vzz at other sites: Sr −1.66 (with η = 0.88, so of unsure sign), Zn1 −0.14, Zn2 +0.66.", "At another element's site that isn't called unsure, a coarser mesh of k-points may change the gradient by up to a quarter, or by 0.04 × 10²¹ V/m² where it is small."]}, "run_times": {"this_property": ["r²SCAN single point with electric field gradients (8 atoms, 1,728 k-points): 18 s on 16 vCPUs (Intel Xeon).", "r²SCAN single point with electric field gradients (8 atoms, 800 k-points): 31 s on 4 vCPUs (Intel Xeon).", "Together these used 6.9 vCPU-minutes."]}}